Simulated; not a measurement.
{"property": "migration barrier of a dopant or an impurity", "host": "Si", "host_structure": "diamond-cubic", "guest": "F", "defect": "interstitial F", "charge": -1, "unpaired_electrons": 0, "choice_of_charge": "A rough first look in r²SCAN tried the charges +1 and −1. This one was taken as the lowest of those over part of the gap. It needn't be the stable one at a given Fermi level.", "definition": "The highest point of the lowest path that was found on which the guest can travel without end in at least one direction, counted from the defect's lowest form (a form is a relaxed local minimum), at a fixed charge and spin. As for diffusion in equilibrium, the path needn't pass through that form, though a guest that starts there has to get out of it first. The guest may take a host atom's site while that atom stays beside it (within 3.3 Å for the lowest form, unless the path has a lower one, and about 4.7 Å on the way, or 0.3 Å more in the larger cell). It leaves out the energy to form the defect, and any trapping at others.", "method": "Plane-wave PAW DFT in our DFT code, on the host's r²SCAN lattice, with the supercell fixed and all atoms free. Forms were relaxed from many starts and joined by climbing-image elastic bands, in r²SCAN at 420 eV, in 64 sites with 2×2×2 k-points. The search then went on from its low forms and hops in 216 sites with one mean-value k-point. In all it took 34 relaxations and 12 bands in r²SCAN. r²SCAN's barrier is from single points on the deciding structures, at 520 eV with 2×2×2 k-points. HSE06's adds to each of those the change from r²SCAN to HSE06 in the 64-site cell, where both relaxed the forms and the bands. HSE06 had no search of its own. The barrier has no spin polarisation. Single points at 420 eV, with the searches' k-points, then tested the lowest form and the highest saddle against r²SCAN's triplet and, if that lay under 2.5 eV above, against a start with opposite spins. Warnings about magnetism can come from those. A charged cell has a uniform background, and no correction, which would nearly cancel in a barrier. There is no zero-point, thermal, spin–orbit or added dispersion term.", "known_errors": "Against measured barriers of interstitials, r²SCAN missed 13 in covalent semiconductors, mostly silicon, by 0.11 eV on average (at worst 0.75 too low); 5 of H, Li and He in TiO₂, SnO₂ and In₂O₃ by 0.42 eV on average (at worst 1.15 too low); and 10 loosely measured ones, most in nitrides, by 0.43 eV on average (at worst 1.15 too low). HSE06 did about as well. None was of a halogen or in HfO₂, ZrO₂ or Al₂O₃, and a measured barrier can include trapping or be along a harder direction. The search can miss a lower form or path. A second one, with other random starts and twice the effort, moved 3 of 97 barriers by over 0.1 eV. VASP, on the same structures, came within 0.02 eV of 18 r²SCAN barriers of closed-shell defects in hosts with a gap, on average, and 0.11 at worst.", "migration_barrier_eV": {"r2SCAN": 0.61, "HSE06": 0.62}, "r2SCAN_barrier_is_for_travel": "in all three dimensions", "directions": {"about": "These are r²SCAN's as relaxed, and those by extent count from form A. Directions and planes are in the conventional cell, and stand for their equivalents, which together may span more dimensions than one path does. All but the lowest had a lighter search, and so are upper bounds.", "r2SCAN_barriers_by_extent_of_travel_eV": {"in all three dimensions": 0.61}}, "path": {"about": "Structures and energies here are r²SCAN's as relaxed, before the final single points, and energies count from form A. A letter stands for all of a form's copies by symmetry, and a hop may be taken either way. Up to five of the lowest forms are listed, with those on the path. Other atoms than those named may lie well off their sites.", "forms": {"A": {"r2SCAN_energy_eV": 0.0, "is": "F between the sites. Nearest to the guest are 4 Si at 2.30 to 2.35 Å and 6 Si at 2.75 to 2.77 Å."}, "B": {"r2SCAN_energy_eV": 0.67, "is": "F between the sites. Nearest to the guest are 2 Si at 1.76 Å."}, "C": {"r2SCAN_energy_eV": 0.78, "is": "F between the sites, with a displaced Si atom 2.3 Å from it. Nearest to the guest are 1 Si at 1.63 Å."}}, "hops": [{"hop": 1, "between": ["A", "A"], "largest_moves": "F by 2.3 Å", "r2SCAN_energies_along_it_eV": [0.0, 0.28, 0.61, 0.45, 0.11, 0.0], "is_the_highest": true}], "a_sequence_of_hops_that_repeats": [1], "at_the_highest_saddle": "Nearest to the guest are 6 Si at 2.31 to 2.32 Å."}, "r2SCAN_as_relaxed_by_sites_in_the_supercell_eV": {"64": 0.63, "216": 0.61, "64, for the larger cell's form and saddle": 0.63}, "structures": {"about": "The cells are the host's r²SCAN ones. The atoms are those within 4.5 Å of the guest, in Å from it, as r²SCAN relaxed them. The saddle needn't lie beside the lowest form.", "space_group": "Fd-3m (227)", "conventional_cell_ang": [[5.444, 0.0, 0.0], [0.0, 5.444, 0.0], [0.0, 0.0, 5.444]], "supercell_ang": [[0.0, -16.332, 0.0], [-16.332, 0.0, 0.0], [0.0, 0.0, -16.332]], "lowest_form": ["F 0.00 0.00 0.00", "Si -1.33 1.33 -1.33", "Si 1.36 1.34 1.35", "Si -1.34 -1.36 1.36", "Si 1.36 -1.36 -1.35", "Si -2.75 -0.01 0.01", "Si 0.01 2.75 0.01", "Si 0.01 -0.01 -2.75", "Si 0.01 -0.01 2.76", "Si 0.01 -2.77 0.00", "Si 2.77 -0.01 0.00"], "highest_saddle": ["F 0.00 0.00 0.00", "Si 0.72 -0.72 2.07", "Si -0.72 0.72 -2.07", "Si 2.08 0.73 0.73", "Si -0.73 -2.08 0.73", "Si 0.73 2.08 -0.73", "Si -2.08 -0.73 -0.73", "Si 2.01 -2.01 -2.01", "Si -2.01 2.01 2.01", "Si 0.65 -3.39 -0.65", "Si -0.65 0.65 3.39", "Si 3.39 -0.65 -0.65", "Si -0.65 3.39 0.65", "Si 0.65 -0.65 -3.39", "Si -3.39 0.65 0.65"]}, "warnings_in_any_run_including_those_set_aside": {"cutoff_below_recommended": "The cutoff of 420 eV is below the recommended 500 eV.", "neb_end_point": "The last end point is at least 0.047 eV higher than another geometry on the same side of the energy maximum, so the barrier from this end point is underestimated.", "lost_moment": "An atom or the cell lost its initial magnetic moment."}, "run_times": ["a first look at one charge, with several r²SCAN relaxations side by side, in our DFT code (65 atoms): 159 s on 16 vCPUs (AMD EPYC).", "a stretch of the search, which is many r²SCAN relaxations and elastic bands, in our DFT code, 2 runs (65 to 217 atoms): 837 to 1,317 s each on 16 vCPUs (AMD EPYC).", "r²SCAN single point, in our DFT code, 2 runs (65 atoms): 22 to 28 s each on 16 vCPUs (AMD EPYC).", "r²SCAN single point, at the higher cutoff and on the finer mesh, in our DFT code, 2 runs (217 atoms): 145 to 163 s each on 16 vCPUs (AMD EPYC).", "relaxations in r²SCAN and then in HSE06, in our DFT code (65 atoms): 87 s on 16 vCPUs (AMD EPYC).", "elastic bands in r²SCAN and then in HSE06, with their ends' relaxations, in our DFT code (65 atoms): 325 s on 16 vCPUs (AMD EPYC).", "HSE06 single point, in our DFT code (65 atoms): 90 s on 16 vCPUs (AMD EPYC).", "r²SCAN single points that test a closed shell against spin-polarised states, in our DFT code (217 atoms): 343 s on 16 vCPUs (AMD EPYC).", "r²SCAN and HSE06 single points that test a closed shell against spin-polarised states, in our DFT code, 2 runs (65 atoms): 480 to 545 s each on 16 vCPUs (AMD EPYC)."]}